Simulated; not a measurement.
{"film": "amorphous In–Ga–Zn oxide (In:Ga:Zn = 1:1:2)", "defect": "one H in an oxygen vacancy", "series": "Single H atoms in oxygen vacancies in amorphous In–Ga–Zn oxide (In:Ga:Zn = 1:1:2), from site to site", "method": "Plane-wave PAW DFT in our DFT code, at the one k-point (¼, ¼, ¼) and at the film's own fixed lattice. r²SCAN found the structures, with the middle of a smooth cutoff at 330 eV in the searches and then at 540 eV. HSE06, DD-PBE0 and HISS are single points at those structures, at 510 eV. DD-PBE0 has 1/ε∞ = 0.28 of exact exchange, by the film's calculated ε∞, and HISS is a double range-separated hybrid. An even number of electrons was relaxed without spin, and then tested for a lower magnetic state in r²SCAN, but in the hybrids only at saddles with a narrow gap. \"HSE06, relaxed\" is no single point, but has each structure converged again in HSE06. At each charge DFT relaxed starting structures about the site, and for a full shell that stayed there a learned potential proposed more. The lowest form at the site was taken, which needn't be the lowest in the cell. Where hops were searched, it then settled, step by step, into any lower minimum that it reaches with its electrons kept, either over less than 0.2 eV or, if that minimum is no hop away, by a way no higher than its lowest hop. Values are for the settled form unless they say otherwise. Only forms with the H on metal were searched, and a hydroxyl beside trapped electrons may lie lower. Further electrons count as the defect's if a metal within 4.2 Å of the H has a good share of them, so their trap may be a new bond beside it. Some starts at −1 moved metals or an O by 1 to 3 Å to make room for one, and how fast such a form arises is unknown. The learned potential followed up only the first round of those starts, and only where that gave a new or lower form. A formation energy has the Fermi level at the conduction edge, counts O from ½O₂ and H from ½H₂ at rest, and has Kumagai and Oba's correction for a charge's images. A level (q/q′) is the Fermi level at which those charges tie. Levels are counted from the same method's conduction edge in the perfect cell, with its atoms at rest, so a negative one is in the gap and a positive one in the band. That edge is at Γ, from a 2×2×2 mesh. Electrons that spread over more than a quarter of the atoms are the band's, and give no value. Atoms' shares and charges, lengths and harmonic wavenumbers are r²SCAN's. A free energy adds the ideal gas and three modes for each atom that comes or goes, and no other change in the film's vibrations or edges. To see whether the glass itself had relaxed, each full shell's form was undone, with any missing O put back in the best of up to 25 holes. A form one hop away wasn't, and may include such a gain. It's the end of one of the lowest few hops, and others may end lower. In, Ga and Zn count as bonded to O within 2.65, 2.35 and 2.5 Å, and to H within 2.45, 2.2 and 2.25. A bond to O is broken or made if it passes that by 0.15 Å on both sides. Coordinates are in Å from the O, the vacant site, the H or the middle of two H.", "film's_making": "The film is modelled by 8 cubic, periodic and stoichiometric cells of 162 atoms, with no surface and no hydrogen of their own. A learned potential cooled each from a melt, at 30 K/ps from 1,900 to 700 K, at no pressure. Most compositions were cooled more slowly, but those like this one then tend to crystallise. r²SCAN relaxed the cells to zero pressure, though a cube keeps a shear stress of about 1 GPa, and aged them: it put a vacancy (neutral, and +2) or a proton at each O, or a hydride beside each metal atom, relaxed, undid that and relaxed again, and kept any form that was over 0.04 eV lower with no O–O or metal–metal bond. A wider search can still find lower ones. A sputtered or ALD film isn't made so, and its structure may differ.", "known_errors": "At 34 sites r²SCAN's search was repeated with twice the effort and another seed. Of their 60 forms, 49 kept their energy within 0.05 eV. Seven came out lower, by up to 0.4 eV (about 30% of r²SCAN's gap), and four higher, by up to 0.75. Forms in five compositions were relaxed again in cells eight times as large, in r²SCAN at the lower cutoff and with no new search. Some bare vacancies then gave their electrons to the band, and fell by 0.4 to 1.5 eV (30% of r²SCAN's gap or more), so the small cell can hold forms that a film wouldn't. They were all three neutral ones whose filled level lay within 0.3 eV of the conduction edge, three of 13 from there to 0.7, and seven of nine at +1 within 0.6, but none of 13 deeper forms. With electrons kept at the defect, 39 levels moved by 0.05 eV (root mean square; 4% of that gap), and 81 formation energies by 0.06, but 20 others, in which more than five atoms move over 0.5 Å, by 0.18 (15%). At the same structures, 16 r²SCAN levels differed in VASP by 0.04 eV, and 40 formation energies by 0.07 (root mean squares; 3 and 5% of the gap). From each method's conduction edge, 29 levels lay on average 0.57 eV higher in r²SCAN than in the RPA with G₀W₀'s edge, and 0.40 higher in HSE06 (19 and 14% of G₀W₀'s gap). DD-PBE0's and HISS's differed from the RPA's by 2 and 5% of it (root mean squares), though their gaps are 17% wider. Those tests were made before starts that rearrange the film were added at −1. With about twice the starts, that form's energy then stayed within 0.05 eV at 11 of 16 sites, fell at two, by up to 0.7 eV (about half of r²SCAN's gap), and rose at three, by up to 0.5. In cells eight times as large, 20 forms with two electrons trapped beside one H were relaxed again too. Five of the nine whose filled level lay over r²SCAN's conduction edge or within 0.3 eV of it gave them to the band, but none of 11 deeper ones. With their electrons kept, their levels moved by 0.05 eV (root mean square; 3% of r²SCAN's gap). ", "lab_check": "We found no measured thermodynamic level or formation energy of this defect in an amorphous film, so those and their trends with composition are unchecked. In crystalline ZnO, r²SCAN makes H on an O site a shallow donor, as is observed. Five of hydrogen's harmonic wavenumbers in crystalline ZnO and In₂O₃ were 5.3% from measured ones in r²SCAN (root mean square, with the stretches' anharmonicity taken out), which just misses our bar of 5%. This defect's two were 8% low and 5% high. HSE06's gap of amorphous InGaZnO₄ is 21% under measured ones, and DD-PBE0's and HISS's are 8 to 9% over.", "cell": {"atoms": "In18 Ga18 Zn36 O90", "side_Å": 12.79, "film's_density_g/cm³": 5.67}, "site": "cell 2, site 153 (InGaZn2), an O that was chosen at random, apart from its cell's others", "that_O_in_the_perfect_film": {"its_metals_(and_how_many_O_each_has)": "Ga at 1.89 Å (4 O), Zn at 2.03 Å (4 O), Zn at 2.05 Å (5 O), In at 2.15 Å (5 O)", "Bader_charge_e": -1.31, "electron's_potential_energy_over_the_mean_at_O_eV": -0.27, "atoms_within_3.5_Å_xyz": "O 0.00 0.00 0.00; Ga 1.24 1.18 0.80; Zn 0.69 0.20 -1.90; Zn 0.36 -2.01 0.08; In -2.00 0.60 -0.52; O 2.80 0.56 0.05; O 1.13 0.59 2.57; O -1.08 0.99 -2.49; O 1.11 -1.63 -2.16; O -0.61 -2.35 1.87; O 1.07 2.93 0.33; O -2.71 -1.22 -1.11; O -1.99 2.67 -0.16; O -1.90 0.52 2.75; O 1.52 1.87 -2.53; Zn 3.18 -1.09 0.96; O 2.05 -2.67 0.96"}, "cell's_gap_eV": {"r²SCAN": 1.35, "HSE06": 2.46, "DD-PBE0": 3.45, "HISS": 3.37, "HSE06, relaxed": 2.51}, "calculated_static_permittivity_in_the_correction": 11.5, "charges": [{"charge": "+1", "starting_structures": "28", "hydrogen_is": "H on metal", "hydrogen": [{"nearest_O_Å": 2.671, "its_metals": "Ga at 1.66 Å (3 O), Zn at 1.94 Å (3 O), In at 2.23 Å (5 O)", "Bader_charge_e": -0.5}], "from_the_chosen_site_Å": 0.34, "film's_change": {"furthest_move": "Zn by 0.87 Å", "move_over_0.5_Å": "2 Zn and 3 O", "bonds_broken": "1 In–O, 1 Ga–O and 4 Zn–O", "bonds_made": "2 In–O and 1 Zn–O"}, "atoms_within_3.5_Å_xyz": "H 0.00 0.00 0.00; Ga 1.18 0.92 0.72; Zn 0.46 -0.23 -1.87; In -2.21 0.13 -0.32; O -1.31 0.45 -2.28; O 2.69 0.19 0.01; O 1.06 0.32 2.48; O -2.06 -0.01 1.95; O 0.96 -2.07 -1.77; O 1.08 2.68 0.30; Zn 0.42 -2.90 -0.04; O -2.02 2.27 -0.05; O -0.64 -2.66 1.60; O 1.43 1.31 -2.58; In -0.58 -1.16 3.07; O -2.60 -1.89 -0.91", "H's_wavenumbers_cm⁻¹": [1532, 886, 728], "formation_energy_eV": {"r²SCAN": 3.44, "HSE06": 3.58, "DD-PBE0": 4.05, "HISS": 4.26, "HSE06, relaxed": 3.6}, "of_which_the_images'_correction_in_r²SCAN_eV": 0.11, "to_add_for_a_free_energy_eV": {"for its H, against 0.05 bar of H₂": {"100 °C": 0.31}, "note": "Those two gases can't be in equilibrium together. In H₂, water sets a far lower potential for O, which wasn't calculated."}}, {"charge": "0", "starting_structures": "8, of which 3 gave electrons to the conduction band", "hydrogen_is": "H on metal", "hydrogen": [{"nearest_O_Å": 2.645, "its_metals": "Ga at 1.66 Å (3 O), Zn at 1.83 Å (3 O), In at 2.20 Å (5 O)", "Bader_charge_e": -0.49}], "trapped_electrons": {"of_the_highest_filled_level": "In with 4 O has 20% (and gains 0.35 e), Zn with 3 O has 14% (and gains 0.22 e), Zn with 3 O has 6% (and gains 0.08 e)", "closest_of_those_metals": "Zn–Zn at 2.65 Å, against 3.18 in the perfect film"}, "from_the_chosen_site_Å": 0.57, "film's_change": {"furthest_move": "O by 1.61 Å", "move_over_0.5_Å": "6 O and 2 Zn", "bonds_broken": "1 In–O, 1 Ga–O and 4 Zn–O", "bonds_made": "2 In–O and 2 Zn–O"}, "trapped_electrons'_Kohn–Sham_level_eV": {"r²SCAN": -0.11, "HSE06": -0.61, "DD-PBE0": -1.47, "HISS": -1.08, "HSE06, relaxed": -0.69}, "formation_energy_eV": {"r²SCAN": 4.75, "HSE06": 4.81, "DD-PBE0": 4.92, "HISS": 5.41, "HSE06, relaxed": 4.8}}, {"charge": "−1", "starting_structures": "69, of which 42 gave electrons to the conduction band, 1 trapped their charge elsewhere in the film and 5 went to another place or bonding", "hydrogen_is": "H on metal", "hydrogen": [{"nearest_O_Å": 2.615, "its_metals": "Ga at 1.65 Å (3 O), Zn at 1.82 Å (3 O), In at 2.22 Å (5 O)", "Bader_charge_e": -0.49}], "trapped_electrons": {"of_the_highest_filled_level": "In with 4 O has 17% (and gains 0.57 e), Zn with 3 O has 15% (and gains 0.40 e), Zn with 3 O has 8% (and gains 0.17 e)", "closest_of_those_metals": "Zn–Zn at 2.43 Å, against 3.18 in the perfect film"}, "from_the_chosen_site_Å": 0.58, "film's_change": {"furthest_move": "O by 1.64 Å", "move_over_0.5_Å": "6 O, 3 Zn and 1 In", "bonds_broken": "1 In–O, 1 Ga–O and 4 Zn–O", "bonds_made": "2 In–O and 2 Zn–O"}, "atoms_within_3.5_Å_xyz": "H 0.00 0.00 0.00; Ga 1.16 0.84 0.81; Zn 0.46 -0.44 -1.70; In -2.20 -0.34 -0.06; O -1.28 -1.93 1.21; O -1.45 -0.67 -2.13; O 2.68 0.08 0.11; O -2.00 1.83 -0.08; O 0.96 0.20 2.53; O 1.00 2.59 0.40; Zn 0.18 -2.85 0.27; O 0.98 -2.25 -1.49; O 1.18 1.23 -2.44; Zn 2.94 -1.57 1.07", "H's_wavenumbers_cm⁻¹": [1657, 1021, 680], "trapped_electrons'_Kohn–Sham_level_eV": {"r²SCAN": -0.23, "HSE06": -0.81, "DD-PBE0": -1.67, "HISS": -1.28, "HSE06, relaxed": -0.88}, "formation_energy_eV": {"r²SCAN": 4.86, "HSE06": 4.66, "DD-PBE0": 4.35, "HISS": 4.93, "HSE06, relaxed": 4.62}, "of_which_the_images'_correction_in_r²SCAN_eV": 0.08, "to_add_for_a_free_energy_eV": {"note": "Those two gases can't be in equilibrium together. In H₂, water sets a far lower potential for O, which wasn't calculated."}}], "level_(+1/−1)_from_the_conduction_edge_eV": {"r²SCAN": 0.71, "HSE06": 0.54, "DD-PBE0": 0.15, "HISS": 0.34, "HSE06, relaxed": 0.51}, "stable_charge_at_the_conduction_edge,_before_any_hop": {"r²SCAN": "+1", "HSE06": "+1", "DD-PBE0": "+1", "HISS": "+1", "HSE06, relaxed": "+1"}, "those_methods_agree_on_it": true, "formation_energy_of_this_site's_vacancy_with_no_H,_before_any_settling_elsewhere,_by_charge_eV": {"+2": {"r²SCAN": 3.81, "HSE06": 4.07, "DD-PBE0": 4.96, "HISS": 5.14, "HSE06, relaxed": 4.13}, "0": {"r²SCAN": 4.18, "HSE06": 4.02, "DD-PBE0": 4.11, "HISS": 4.55, "HSE06, relaxed": 4.01}}, "energy_of_filling_it_from_H₂,_for_each_H,_with_electrons_at_the_conduction_edge_eV": {"from charge 0 to +1": {"r²SCAN": -0.73, "HSE06": -0.44, "DD-PBE0": -0.06, "HISS": -0.29, "HSE06, relaxed": -0.41}, "from charge +2 to +1": {"r²SCAN": -0.36, "HSE06": -0.49, "DD-PBE0": -0.91, "HISS": -0.88, "HSE06, relaxed": -0.53}}, "notes": ["At charge +1, the film doesn't go back once the defect is undone, but in r²SCAN stays 0.16 eV over where it began.", "At charge 0, in r²SCAN, the highest filled level lies over the conduction edge or within 0.6 eV of it, so in a larger cell the band may take its electrons.", "At charge −1, in r²SCAN, the highest filled level lies over the conduction edge or within 0.3 eV of it, so in a larger cell the band may take its electrons."], "note_on_the_runs": "A run of rough relaxations has up to four, with the time of all and the steps of the longest.", "run_times": ["rough r²SCAN relaxations of a search, in our DFT code, 13 runs (162 atoms): 45 to 369 s each on 8 vCPUs (AMD EPYC).", "relaxations with a learned potential, and not DFT, 2 runs (162 atoms): 7 s each on one shared H100.", "rough r²SCAN relaxations of a search, in our DFT code, 39 runs (162 atoms): 115 to 2,957 s each on 4 vCPUs (AMD EPYC, AMD EPYC 9755, Intel Xeon).", "r²SCAN relaxation and single point, in our DFT code, 6 runs (162 atoms): 141 to 490 s each on 8 vCPUs (AMD EPYC, AMD EPYC 9755, Intel Xeon).", "single points in HSE06, DD-PBE0, HISS, with the search for lower states, in our DFT code, 3 runs (162 atoms): 57 to 163 s each on one H100.", "HSE06 relaxation and single point, in our DFT code, 3 runs (162 atoms): 24 to 60 s each on one H100.", "r²SCAN force constants by finite differences, in our DFT code, 3 runs (162 atoms): 176 to 277 s each on 8 vCPUs (AMD EPYC, Intel Xeon).", "the molecule O₂ in each method, in our DFT code (2 atoms): 54 s on one H200.", "the molecule H₂ in each method, in our DFT code (2 atoms): 43 s on one H200.", "single points in HSE06, DD-PBE0, HISS, with the search for lower states, in our DFT code (162 atoms): 46 s on one H200.", "HSE06 relaxation and single point, in our DFT code (162 atoms): 19 s on one H200.", "single points in r²SCAN, HSE06, DD-PBE0, HISS, with the search for lower states, in our DFT code (162 atoms): 120 s on one H200.", "single points in HSE06, with the search for lower states, in our DFT code (162 atoms): 39 s on one H200."]}